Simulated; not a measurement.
{"formula": "SrBi2Nb2O9", "space_group": "Cmc2_1", "property": "relaxed structure and ground state", "method": {"name": "AM05", "program": "VASP 6.6.1", "in_general": "The crystal is relaxed with density functional theory in VASP, a plane-wave PAW code, using AM05, a GGA functional, with spin. DFT starts from a learned potential's guess (PET-MAD or PET-OMat) where that lies near the starting structure, and from the starting structure too where the guess goes far. A few collinear magnetic orders are tried wherever a moment survives, and the relaxation keeps the starting symmetry unless such an order lowers it. All this is at 0 K, for perfectly ordered crystals, without zero-point energy, spin–orbit coupling, a Hubbard U or long-range dispersion forces. VASP gives the energies, forces and stresses, and our own optimiser moves the atoms and the cell, with the stress corrected for the finite cutoff.", "caveats": ["Spin–orbit coupling, which is left out, may narrow this gap. In our tests on 266 insulators with bismuth, pooled over methods from PBE and r²SCAN to hybrids and G₀W₀, it took 0.45 eV off the gap in the median, and up to 1.7."]}, "structure": {"cell": {"a": 25.056, "b": 5.562, "c": 5.587}, "sites": [["Sr", "4a", 0, 0.2498, 0], ["Bi", "8b", 0.1998, 0.2168, 0.0811], ["Nb", "8b", 0.0826, 0.2503, 0.4947], ["O", "4a", 0, 0.3001, 0.46], ["O", "8b", 0.0663, 0.0192, 0.7356], ["O", "8b", 0.0847, 0.475, 0.1962], ["O", "8b", 0.1554, 0.1762, 0.4602], ["O", "8b", 0.2494, 0.4814, 0.291]], "relaxed_in": "AM05", "starting_structure": "a calculated one from the Materials Project", "before_relaxation": {"space_group": "Cmc2_1", "cell": {"a": 25.405, "b": 5.648, "c": 5.688}, "sites": [["Sr", "4a", 0, 0.2484, 0], ["Bi", "8b", 0.2003, 0.2138, 0.0822], ["Nb", "8b", 0.0827, 0.2513, 0.4919], ["O", "4a", 0, 0.3065, 0.4506], ["O", "8b", 0.0653, 0.0242, 0.7326], ["O", "8b", 0.0863, 0.471, 0.1856], ["O", "8b", 0.1551, 0.1689, 0.4544], ["O", "8b", 0.2493, 0.4784, 0.291]]}}, "values": {"volume_Å3_per_atom": 13.9, "density_g_per_cm3": 7.13, "band_gap_eV": 2.45, "least_direct_gap_eV": 2.45, "magnetic_order": "none"}, "notes_on_the_results": {"notes": ["Relaxed SrBi₂Nb₂O₉: space group Cmc2_1, 28 atoms in the primitive cell, 13.90 Å³ per atom, 7.13 g/cm³", "Neighbours: Sr has 12 O (8 at 2.51 to 2.70 and 4 at 3.03 to 3.12 Å) [distorted SrO₁₂ cuboctahedron]. Bi has 6 O at 2.17 to 2.64 Å. Nb has 6 O at 1.88 to 2.12 Å [NbO₆ octahedron, uneven bonds, angles 81 to 102°]. O1 has 2 Nb at 2.10 Å (161° apart) and 4 Sr (2 at 2.51 to 2.59 and 2 at 3.03 to 3.07 Å). O2 has 2 Nb at 1.91 and 2.12 Å (156° apart) and 2 Sr at 2.57 and 2.59 Å. O3 has 2 Nb at 1.90 and 2.08 Å (163° apart) and 2 Sr at 2.70 and 3.12 Å. O4 has 1 Nb at 1.88 Å and 2 Bi at 2.40 and 2.54 Å. O5 has 4 Bi (3 at 2.17 to 2.34 and 1 at 2.64 Å). The shortest Sr–Nb distance is 3.45 Å, Bi–Bi 3.69 Å, Bi–Nb 3.74 Å, Nb–Nb 3.94 Å and Sr–Sr 3.94 Å.", "Elemental O couldn't be calculated in AM05, so there is no formation energy.", "Magnetism: no moments survive from a start with parallel spins.", "Band gap (AM05): 2.45 eV, direct, at the zone-boundary point k = (1, 0, 0). The conduction bands are as low at Γ, to within 0.01 eV. Spin–orbit coupling, which is left out, may narrow this gap. In our tests on 266 insulators with bismuth, pooled over methods from PBE and r²SCAN to hybrids and G₀W₀, it took 0.45 eV off the gap in the median, and up to 1.7. Here k is in the reciprocal axes of the conventional cell."]}, "run_times": {"this_calculation": ["The learned potential PET-MAD, first guess at the structure, which DFT may not use (28 atoms): 14 s on 4 vCPUs (AMD EPYC).", "VASP, AM05 single point, 2 runs (28 atoms): 4.6 min (60 k-points) and 13 min (20 k-points, spin-polarised, light settings) on 32 vCPUs (AMD EPYC).", "The learned potential PET-OMat, finite-difference Hessian to precondition DFT's relaxation (28 atoms): 15 s on 4 vCPUs (AMD EPYC).", "VASP, AM05 relaxation (28 atoms, 20 k-points, 5 steps): 12 min on 32 vCPUs (AMD EPYC).", "VASP, AM05 single point with band energies (28 atoms, 36 k-points, bands at 53 k-points): 7.7 min on 32 vCPUs (AMD EPYC).", "Together these used 20 vCPU-hours."]}}